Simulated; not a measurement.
{"formula": "Ca6HfS8", "space_group": "Fm-3m", "property": "refractive index and optical absorption", "method": {"name": "r²SCAN by independent particles, moved to HSE06's gap, without excitons, local fields, phonons or spin–orbit coupling", "program": "dft", "known_error": "In our tests on 54 crystals with direct gaps over 1.2 eV, it missed the refractive index measured below the gap by 3% on average, while Abbe numbers were about a quarter too high, and absorption near the edge was often only half the measured."}, "notes": ["The onsets share the error of HSE06's gap. In our tests on 150 semiconductors to which it gave 1 to 4 eV, HSE06 missed the measured gap by 0.3 eV on average, and was up to about 1 eV too narrow in ionic ones.", "The remaining notes are on the crystal's structure and ground state.", "The gap in r²SCAN is typically 20 to 30% too narrow, by our tests."], "caution": "Some of these results are doubtful; see the notes after them.", "values": {"refractive_index_at_long_wavelengths": 2.18, "electronic_permittivity": 4.77, "refractive_index_at_589_nm": 2.28, "abbe_number": 16, "onset_of_direct_absorption_at_1_per_μm_eV": 3.54, "onset_above_band_gap_eV": 0.25, "onset_of_direct_absorption_at_10_per_μm_eV": 4.1, "direct_absorption_at_589_nm_per_μm": 0, "efficiency_of_an_ideal_solar_cell_0.5_μm_thick_by_direct_absorption_percent": 1.3}, "structure": {"cell": {"a": 11.3}, "sites": [["Ca", "24d", 0, 0.25, 0.25], ["Hf", "4a", 0, 0, 0], ["S", "8c", 0.25, 0.25, 0.25], ["S", "24e", 0.2283, 0, 0]], "relaxed_in": "r²SCAN", "starting_structure": "a calculated one, made by putting other elements into a structure from the Materials Project or the Crystallography Open Database and relaxing it with the learned potential PET-OMat"}, "ground_state": {"method": "r²SCAN", "program": "dft", "energy_above_hull_meV_per_atom": 0, "magnetic_order": "none"}, "notes_on_the_results": {"notes": ["Every transition is moved up by 0.61 eV, which makes the least direct gap 3.29 eV, as in HSE06. That is also its band gap.", "The transition across r²SCAN's least direct gap, at Γ, is weak: its Kane energy 2|p|²/m is 0.13 eV, as a mean over polarisations. Several states lie at each end, and the Kane energy is summed over those at one end. The first transition at that point whose mean Kane energy is 1 eV or more lies 0.89 eV higher.", "Up to 10 eV, the mean ε₂, smoothed, has peaks of 5.2 at 4.8 eV, 7.5 at 6.7 eV and 7.3 at 7.4 eV.", "Spin–orbit coupling, which is left out, narrows the least direct gap by 0.08 eV, and may move the onsets by as much."]}, "run_times": {"this_property": ["HSE06 single point with band energies (15 atoms, 3×3×3 k-mesh, bands at 2 k-points): 23 s on 16 vCPUs (AMD EPYC).", "r²SCAN single point with independent-particle optics, 2 runs (15 atoms, 4×4×4 k-mesh): 15 s (1 k-point for the optics, 65 empty bands) and 4.4 min (102 empty bands) on 4 vCPUs (AMD EPYC).", "Together these used 25 vCPU-minutes."]}}